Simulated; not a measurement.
{"formula": "Ba2PuTcO6", "space_group": "Fm-3m", "property": "relaxed structure and formation energy", "method": {"name": "r²SCAN", "program": "dft", "known_error": "On compounds of Pa to Cm in our tests, with or without rVV10, it missed over 50 measured formation enthalpies by 0.07 to 0.08 eV per atom and 147 volumes by 2.2% on average."}, "notes": ["A learned potential took the relaxation's first steps, and DFT finished it. No distortion of lower symmetry was looked for, except any that an order of spins or orbitals brings, so the crystal may be unstable against one.", "The hull is built from a list of measured and predicted phases of these elements, in the same method. Most of those were relaxed by a learned potential and then loosely by DFT, which in a few left the potential's cell as it was.", "In our tests the cohesive energies of 22 transition metals missed by 0.4 eV per atom on average, and a compound carries its elements' errors in proportion.", "In our tests the cohesive energies of Th to Cm missed by up to 1 eV per atom.", "The density takes Tc's mass number as 98.", "The density takes Pu's mass number as 244.", "Our list of phases has no other structure of this formula, so none was compared.", "A partly filled 5f shell has several states in r²SCAN, and a calculation can end in one that is up to 0.1 eV per atom above the lowest, with another gap and another ranking of the magnetic orders.", "The moments on plutonium are the spins alone, without the orbital moment, which opposes the spin and is usually as large or larger. The real moments on plutonium, and their order, may be quite different, or they may vanish.", "Its gap is called direct or indirect in the zone of the magnetic cell, which is twice as large as the crystal's primitive cell and folds its bands. r²SCAN puts the filled 5f levels of plutonium too high and the empty ones too low, so the real gap may be much wider than r²SCAN's, as it was by 1.5 to 2 eV in our tests of three dioxides.", "r²SCAN can choose the wrong magnetic order, or give one to a crystal that really has none."], "caution": "Some of these results are doubtful; see the notes after them.", "values": {"formation_energy_eV_per_atom": -2.874, "energy_above_hull_meV_per_atom": 6, "cohesive_energy_eV_per_atom": 5.94, "band_gap_eV": 1.12, "gap_is_direct": true, "least_direct_gap_eV": 1.12, "density_g_per_cm3": 7.87, "volume_Å3_per_atom": 15.03, "magnetic_order": "antiferromagnetic", "kind_of_order_is_decided_in_this_method": true, "net_moment_μB_per_formula_unit": 0.0, "dimensions_of_bonding": 3, "is_polar": false, "nearest_neighbours_Å": {"Tc–O": 2.02, "Pu–O": 2.2, "Ba–O": 2.99}, "neighbours": {"Ba": "12 O at 2.99 Å [BaO₁₂ cuboctahedron]", "Pu": "6 O at 2.20 Å [PuO₆ octahedron]", "Tc": "6 O at 2.02 Å [TcO₆ octahedron]", "O": "1 Tc at 2.02 Å, 1 Pu at 2.20 Å and 4 Ba at 2.99 Å"}, "shortest_distances_of_other_pairs_Å": {"Ba–Pu": 3.65, "Ba–Tc": 3.65}, "lowest_mixture_of_other_formulas": [{"formula": "Ba3Tc2O7", "space_group": "I4/mmm", "share_of_atoms": 0.6, "formation_energy_eV_per_atom": -2.512, "structure_is_from": "Alexandria"}, {"formula": "BaPuO3", "space_group": "Pnma", "share_of_atoms": 0.25, "formation_energy_eV_per_atom": -3.34, "structure_is_from": "the Materials Project"}, {"formula": "PuO2", "space_group": "Fm-3m", "share_of_atoms": 0.15, "formation_energy_eV_per_atom": -3.581, "structure_is_from": "the Materials Project"}], "energy_above_that_mixture_meV_per_atom": 6}, "structure": {"cell": {"a": 8.44}, "sites": [["Ba", "8c", 0.25, 0.25, 0.25], ["Pu", "4a", 0, 0, 0], ["Tc", "4b", 0.5, 0.5, 0.5], ["O", "24e", 0.2612, 0, 0]], "relaxed_in": "r²SCAN", "before_relaxation": {"source": "a calculated one from the Alexandria database", "space_group": "Fm-3m", "cell": {"a": 8.473}, "sites": [["Ba", "8c", 0.25, 0.25, 0.25], ["Pu", "4a", 0, 0, 0], ["Tc", "4b", 0.5, 0.5, 0.5], ["O", "24e", 0.258, 0, 0]]}}, "notes_on_the_results": {"notes": ["Through its 12 O, Ba shares faces with 6 Ba, 4 Pu and 4 Tc, and corners with 12 Ba. Through its 6 O, Pu shares faces with 8 Ba, and corners with 6 Tc. Through its 6 O, Tc shares faces with 8 Ba, and corners with 6 Pu.", "The formation energy is relative to bcc Ba, distorted δ-Pu (not its usual form, antiferromagnetic in r²SCAN, unlike the real metal), hcp Tc and O₂ molecules.", "Technetium and plutonium have no stable isotopes, so this crystal is radioactive.", "In its magnetic order, a distortion strains the crystal by up to 0.2% and shifts atoms by up to 0.03 Å, which is averaged out in the structure that is given.", "Its bands and formation energy have no values with spin–orbit coupling, since the further runs for that didn't find the crystal's gap again, even without the coupling. In r²SCAN their gaps are 1.05 eV with it and 0.99 eV without it, on their own k-mesh."]}, "run_times": {"relaxation_and_ground_state": ["The learned potential PET-OMat, first guess at the structure, which DFT may not use (10 atoms): 13 s on 4 vCPUs (AMD EPYC).", "r²SCAN single point, 12 runs (spin-polarised): from 12 s (10 atoms, 4×4×4 k-mesh) to 55 s (40 atoms, 3×3×3 k-mesh, light settings) on 4 vCPUs (Intel Xeon), summing to 6.5 min.", "r²SCAN single point (20 atoms, 196 k-points, spin-polarised): 28 s on 16 vCPUs (AMD EPYC).", "r²SCAN relaxation, 2 runs (10 atoms, spin-polarised, 5 steps): 29 s (4×4×4 k-mesh) and 41 s (5×5×5 k-mesh) on 4 vCPUs (Intel Xeon).", "r²SCAN relaxation, 2 runs (20 atoms, spin-polarised, 8 steps): 1.7 min (32 k-points) and 6.7 min (196 k-points) on 16 vCPUs (Intel Xeon).", "r²SCAN single point with band energies, 4 runs (20 atoms, 32 k-points, spin-polarised): from 23 s (bands at 29 k-points) to 51 s (bands at 39 k-points) on 16 vCPUs, summing to 2.4 min.", "r²SCAN single point with band energies (20 atoms, 25 k-points, bands at 11 k-points, spin-polarised): 73 s on 4 vCPUs (Intel Xeon).", "r²SCAN+SOC single point with band energies (20 atoms, 25 k-points, bands at 11 k-points): 92 s on 16 vCPUs (AMD EPYC).", "Together these used 4.0 vCPU-hours."]}}